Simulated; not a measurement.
{"formula": "PbTiO4", "space_group": "I4_1md", "property": "orbital make-up of the electronic states", "method": {"name": "r²SCAN, with Löwdin's projections of the states", "program": "our DFT code", "known_error": "In our tests on 61 crystals, our DFT code and VASP agreed within 0.05 eV on a centre and 1 point on a share nine times in ten, but another choice of orbitals often changes a share by 10 to 60% of itself, and typically moves a centre by 0.1 eV, or by 0.3 for an early metal's d and 0.7 for a metal's p."}, "notes": ["Our DFT code projects the states on free atoms' orbitals, made orthogonal by Löwdin's method, and our own script averages over energy, so counts and shares are approximate.", "A shell's centre is the mean energy of the middle 80% of its filled states, over all its element's atoms, and its marks are the means around their 10% and 90% points. Its count includes its share of the bonds, so a formally empty shell has one too.", "What a shell has below the lowest energy that is counted, as in the 2s bands of N, O and F, is left out, so its count can be short.", "Energies are from the valence-band top, and states are counted down to −12 eV, or −17 for Pb 6s. A shell may have gaps between its marks, so its centre is a mean and needn't be a level. Weight in a distant band can pull a mark far out, and the centre too.", "The shares of the highest filled and the lowest empty state are means over any states that are degenerate with them. Those within 0.3 eV can differ, since a flatter band nearby can outweigh that state.", "The rest of the states lies in shells that aren't named, such as most elements' outer s, or in no orbital, as between the atoms. Most metals' empty p shells aren't projected on, so their neighbours' counts and shares take in part of that weight.", "These states are calculated without spin–orbit coupling, which would split Pb 6p.", "The remaining notes are on the crystal's structure and ground state.", "The gap in r²SCAN is typically 20 to 30% too narrow, by our tests."], "structure": {"cell": {"a": 6.745, "c": 6.41}, "sites": [["Pb", "4a", 0, 0, 0], ["Ti", "4a", 0, 0, 0.4947], ["O", "8b", 0, 0.3021, 0.5214], ["O", "8b", 0, 0.3105, 0.9758]], "relaxed_in": "r²SCAN", "starting_structure": "a calculated one from the Alexandria database"}, "values": {"filled_shells": {"Pb 6s": {"electrons_per_atom": 0.9, "centre_eV": -7.19, "lower_mark_eV": -8.2, "upper_mark_eV": -5.3}, "Pb 6p": {"electrons_per_atom": 0.8, "centre_eV": -3.72, "lower_mark_eV": -4.9, "upper_mark_eV": -1.9}, "Ti 3d": {"electrons_per_atom": 1.9, "centre_eV": -3.12, "lower_mark_eV": -4.8, "upper_mark_eV": -1.3}, "O 2p": {"electrons_per_atom": 4.9, "centre_eV": -2.28, "lower_mark_eV": -4.8, "upper_mark_eV": -0.6}}, "shares_within_0.3_eV_of_the_valence_band_top_percent": {"O 2p": 97, "Ti 3d": 2, "the rest": 1}, "shares_within_0.3_eV_of_the_conduction_band_bottom_percent": {"Ti 3d": 46, "Pb 6s": 30, "O 2p": 16, "Pb 6p": 1, "the rest": 7}, "shares_of_the_highest_filled_state_percent": {"O 2p": 98, "Ti 3d": 2}, "shares_of_the_lowest_empty_state_percent": {"Pb 6s": 39, "O 2p": 26, "Ti 3d": 9, "Pb 6p": 1, "the rest": 25}}, "ground_state": {"method": "r²SCAN", "program": "our DFT code", "energy_above_hull_meV_per_atom": 75, "magnetic_order": "none"}, "run_times": {"this_property": ["Our DFT code, r²SCAN single point with density of states (12 atoms, 6×6×6 k-mesh, 12×12×12 k-mesh for the density of states): 15 s on 16 vCPUs (AMD EPYC)."]}}